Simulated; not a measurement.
{"formula": "Zn3P2S8", "space_group": "P-4n2", "property": "the gap in a hybrid whose exact exchange follows the crystal's screening at every distance", "method": {"name": "a range-separated dielectric-dependent hybrid, starting from the crystal as relaxed in r²SCAN", "program": "dft", "run_in": "DD-RSH-CAM with spin–orbit coupling", "in_general": "DD-RSH-CAM (Chen et al., 2018, Phys. Rev. Materials 2, 073803) has full exact exchange at short range, and at long range a share 1/ε∞, by r²SCAN. Elements beyond Ni bring spin–orbit coupling, except beside some lanthanides. Zero-point motion is omitted. On 37 semiconductors without O or Cu, at measured cells, its mean error was 0.16 eV, and plain HSE06's 0.22. Many oxides' gaps are 0.5 to 1 eV too wide. The DFT code gives the permittivity, the screening and the levels. Our own scripts fit the range, and find the band edges, taking levels between the k-mesh's points from a like hybrid of shorter range."}, "notes": ["The DFT code calculated the crystal as relaxed in r²SCAN, with no atom moved, and made its orbitals self-consistent in the dielectric-dependent hybrid DD-RSH-CAM. Here its share of exact exchange falls from 100% at short range to 19.2% at long range, and the rest is PBE's. The share is half way down when two electrons are 0.38 Å apart."], "structure": {"cell": {"a": 7.833, "c": 9.096}, "sites": [["Zn", "2a", 0, 0, 0], ["Zn", "4h", 0, 0.5, 0.0154], ["P", "4f", 0.2423, 0.2577, 0.25], ["S", "8i", 0.0235, 0.7485, 0.8622], ["S", "8i", 0.0312, 0.237, 0.3749]], "relaxed_in": "r²SCAN", "starting_structure": "a measured one from the Crystallography Open Database"}, "values": {"band_gap_by_DD-RSH-CAM_in_eV": 4.05, "excess_of_the_least_direct_gap_over_the_band_gap_by_DD-RSH-CAM_in_eV": 0, "electronic_permittivity_by_r²SCAN": 5.21, "inverse_range_of_the_screening_in_Å⁻¹": 1.25}, "notes_on_the_results": {"notes": ["The share at long range is the inverse of the electronic permittivity, which by perturbation theory in r²SCAN is 5.21, the mean of the principal values 5.15, 5.15 and 5.33.", "The inverse range, μ = 1.25 Å⁻¹, is fitted to the screening, as calculated at 1278 wavevectors in the random-phase approximation on r²SCAN's bands.", "Band gap in DD-RSH-CAM, with spin–orbit coupling: 4.05 eV, direct, at Γ. Without the coupling the band gap is 4.06 eV. The change that the coupling makes was found on a coarser k-mesh."]}, "run_times": {"this_calculation": ["r²SCAN DFPT permittivity and Born charges with their ground state (26 atoms, 36 k-points, further k-points of its own for the field's response): 21 s on 16 vCPUs (AMD EPYC).", "RPA@r²SCAN dielectric matrix at one q-point with its ground state (26 atoms, 1 k-point, 2,328 empty bands, 100 eV screening cutoff): 56 s on 16 vCPUs (AMD EPYC).", "DD-RSH-CAM single point, 2 runs (26 atoms): 43 s (8 k-points) and 1.8 min (3×3×3 k-mesh) on 16 vCPUs (AMD EPYC).", "DD-RSH-CAM's screened stand-in single point with band energies, 2 runs (26 atoms): 1.9 min (8 k-points, bands at 3 k-points) and 4.2 min (3×3×3 k-mesh, bands at 5 k-points) on 16 vCPUs (AMD EPYC).", "r²SCAN+SOC single point with band energies (26 atoms, 3×3×3 k-mesh, with a search for the band edges over many further k-points): 19 s on 16 vCPUs (AMD EPYC).", "DD-RSH-CAM+SOC single point (26 atoms, 8 k-points): 12 min on 16 vCPUs (Intel Xeon).", "Together these used 6.0 vCPU-hours."]}}